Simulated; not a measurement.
{"formula": "Mg15Al", "space_group": "P-6m2", "property": "relaxed structure and formation energy", "method": {"name": "r²SCAN", "program": "dft", "known_error": "On alloys and other crystals with few anions or none in our tests, it missed measured formation enthalpies by 0.05 eV per atom and volumes by 1.5% on average. Its competing phases and elements may have used any of our builds. Put on one zero, their energies agreed within 0.13 meV per atom in nine of ten, but about one magnetic run in fifty ended in another state."}, "notes": ["A learned potential took the relaxation's first steps, and DFT finished it. No distortion of lower symmetry was looked for, except any that an order of spins or orbitals brings, so the crystal may be unstable against one.", "The hull is built from a list of measured and predicted phases of these elements, in the same method. Most of those were relaxed by a learned potential and then loosely by DFT, which in a few left the potential's cell as it was.", "The states at the Fermi level are averaged over about 0.1 eV.", "A label such as Mg1 counts that element's sites, in the structure's order.", "The formation energy is relative to hcp Mg and fcc Al.", "Our list of phases has no other structure of this formula, so none was compared.", "The relaxed crystal is itself among the listed phases, one from the Materials Project."], "values": {"formation_energy_eV_per_atom": 0.008, "energy_above_hull_meV_per_atom": 11, "cohesive_energy_eV_per_atom": 1.82, "band_gap_eV": 0.0, "states_at_fermi_level_per_eV_per_atom": 0.37, "unenhanced_sommerfeld_coefficient_mJ_per_K2_per_mol_of_atoms": 0.87, "density_g_per_cm3": 1.84, "volume_Å3_per_atom": 22.08, "magnetic_order": "none", "dimensions_of_bonding": 3, "is_polar": false, "nearest_neighbours_Å": {"Mg–Al": 3.09, "Mg–Mg": 3.11}, "neighbours": {"Mg1": "12 Mg (6 at 3.16 and 6 at 3.17 Å) [anticuboctahedron]", "Mg2": "12 Mg (3 at 3.13, 3 at 3.14 and 6 at 3.16 Å) [anticuboctahedron]", "Mg3": "12 Mg at 3.13 to 3.18 Å [anticuboctahedron]", "Mg4": "10 Mg at 3.11 to 3.19 Å and 2 Al at 3.16 Å [anticuboctahedron]", "Mg5": "1 Al at 3.09 Å and 11 Mg at 3.11 to 3.18 Å [anticuboctahedron]", "Al": "12 Mg (6 at 3.09 and 6 at 3.16 Å) [anticuboctahedron]"}, "lowest_mixture_of_other_formulas": [{"formula": "Mg", "share_of_atoms": 0.844}, {"formula": "Mg3Al2", "space_group": "P4_132", "share_of_atoms": 0.156, "formation_energy_eV_per_atom": -0.018, "structure_is_from": "OQMD"}], "energy_above_that_mixture_meV_per_atom": 11}, "structure": {"cell": {"a": 6.318, "c": 10.221}, "sites": [["Mg", "1a", 0, 0, 0], ["Mg", "2h", "1/3", "2/3", 0.2485], ["Mg", "3j", 0.501, 0.499, 0], ["Mg", "3k", 0.4986, 0.5014, 0.5], ["Mg", "6n", 0.8346, 0.1654, 0.2546], ["Al", "1b", 0, 0, 0.5]], "relaxed_in": "r²SCAN", "before_relaxation": {"source": "a calculated one from the Materials Project", "space_group": "P-6m2", "cell": {"a": 6.313, "c": 10.185}, "sites": [["Mg", "1a", 0, 0, 0], ["Mg", "2h", "1/3", "2/3", 0.2498], ["Mg", "3j", 0.5003, 0.4997, 0], ["Mg", "3k", 0.4993, 0.5007, 0.5], ["Mg", "6n", 0.8345, 0.1655, 0.2532], ["Al", "1b", 0, 0, 0.5]]}}, "notes_on_the_results": {"notes": ["No moments survive from a start with parallel spins."]}, "run_times": {"relaxation_and_ground_state": ["r²SCAN single point, 3 runs (16 atoms): from 14 s (144 k-points, light settings) to 30 s (144 k-points, spin-polarised, light settings) on 4 vCPUs (AMD EPYC), summing to 66 s.", "r²SCAN relaxation, 2 runs (16 atoms): 11 s (144 k-points, 6 steps) and 14 s (847 k-points, 4 steps) on 16 vCPUs (AMD EPYC).", "r²SCAN single point with band energies (16 atoms, 196 k-points, bands at 88 k-points): 14 s on 16 vCPUs (AMD EPYC).", "Together these used 15 vCPU-minutes."]}}